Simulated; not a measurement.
{"formula": "ZrTi", "space_group": "Pmc2_1", "property": "plasma frequency and Fermi velocity", "method": {"name": "r²SCAN", "program": "The DFT code and BoltzTraP2 26.3.1", "known_error": "In our tests on 28 metals, its plasma frequencies missed the measured ones by 13% in the median and were mostly too high, most of all in the magnets Fe and FeSn, at 1.7 and 2.6 times the measured."}, "notes": ["BoltzTraP2 interpolated the bands from 990 irreducible k-points. The sums over the Fermi surface are at 300 K, without spin–orbit coupling. The plasma frequency is Drude's, unscreened. All electrons are taken to have one mean free path λ, which isn't calculated. Correlations that make electrons heavier are left out."], "caution": "The crystal's structure or ground state is in some doubt; see the notes after the results.", "structure": {"cell": {"a": 4.827, "b": 9.517, "c": 5.325}, "sites": [["Zr", "2a", 0, 0.0825, 0], ["Zr", "2a", 0, 0.4057, 0.0365], ["Zr", "2b", 0.5, 0.3978, 0.6583], ["Ti", "2a", 0, 0.238, 0.5026], ["Ti", "2b", 0.5, 0.083, 0.6571], ["Ti", "2b", 0.5, 0.2353, 0.1855]], "relaxed_in": "r²SCAN", "starting_structure": "a calculated one from the Open Quantum Materials Database"}, "values": {"plasma_frequency_eV": 2.06, "rms_fermi_velocity_1e5_m_per_s": 2.16, "resistivity_times_mean_free_path_1e-16_ohm_m2": 27.6, "lowest_plasma_frequency_eV": 1.53, "highest_plasma_frequency_eV": 2.34, "resistivity_times_mean_free_path_along_best_axis_1e-16_ohm_m2": 19.2, "resistivity_times_mean_free_path_along_worst_axis_1e-16_ohm_m2": 50.9}, "ground_state": {"method": "r²SCAN", "program": "dft", "energy_above_hull_meV_per_atom": 51, "magnetic_order": "none"}, "notes_on_the_results": {"notes": ["The plasma frequency is 2.34 eV along a, 2.21 along c and 1.53 along b, with a root mean square of 2.06. On their own k-mesh, these sums have 0.71 states per eV and atom at the Fermi level.", "The resistivity times λ is 19.2 × 10⁻¹⁶ Ω m² along a, 27.1 along c and 50.9 along b, with a harmonic mean of 27.6.", "The remaining notes are on the crystal's structure and ground state.", "Another structure of this formula, one from OQMD in space group Amm2, lies 6 meV per atom below the crystal."]}, "run_times": {"this_property": ["r²SCAN single point with band energies, 7 runs (12 atoms, 180 k-points): from 17 s (bands at 69 k-points) to 56 s (bands at 990 k-points) on 16 vCPUs, summing to 4.0 min.", "BoltzTraP2, band interpolation and Boltzmann transport, 4 runs (12 atoms): from 3 s (15 bands, 69 irreducible k-points) to 8 s (14 bands, 990 irreducible k-points) on 4 vCPUs (AMD EPYC), summing to 18 s.", "Together these used 65 vCPU-minutes."]}}